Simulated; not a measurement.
{"formula": "MnRhPdAl", "space_group": "I-4m2", "property": "orbital make-up of the electronic states", "method": {"name": "r²SCAN, with Löwdin's projections of the states", "program": "our DFT code", "known_error": "In our tests on 61 crystals, our DFT code and VASP agreed within 0.05 eV on a centre and 1 point on a share nine times in ten, but another choice of orbitals often changes a share by 10 to 60% of itself, and typically moves a centre by 0.1 eV, or by 0.3 for an early metal's d and 0.7 for a metal's p."}, "notes": ["Our DFT code projects the states on free atoms' orbitals, made orthogonal by Löwdin's method, and our own script averages over energy, so counts and shares are approximate.", "A shell's centre is the mean energy of the middle 80% of its filled states, over all its element's atoms, and its marks are the means around their 10% and 90% points. Its count includes its share of the bonds, so a formally empty shell has one too.", "Energies are from the Fermi level, and states are counted down to −12 eV, or −17 for Al 3p. A shell may have gaps between its marks, so its centre is a mean and needn't be a level. Weight in a distant band can pull a mark far out, and the centre too.", "Densities of states are of both spins, and are converged to about 5%, except beside narrow peaks and in dips. Those at the Fermi level are averaged over about 0.1 eV, so beside a steep edge they take in its tail.", "The rest of the states lies in shells that aren't named, such as most elements' outer s, or in no orbital, as between the atoms. Most metals' empty p shells aren't projected on, so their neighbours' counts and shares take in part of that weight.", "The remaining notes are on the crystal's structure and ground state.", "r²SCAN can give a metal moments that are too large, or that the real one lacks, and can choose the wrong order."], "caution": "The crystal's structure or ground state is in some doubt; see the notes after the results.", "values": {"filled_shells": {"Mn 3d": {"electrons_per_atom": 5.5, "centre_eV": -3.29, "lower_mark_eV": -5.2, "upper_mark_eV": -1.4}, "Rh 4d": {"electrons_per_atom": 8.5, "centre_eV": -2.87, "lower_mark_eV": -5.2, "upper_mark_eV": -1.2}, "Pd 4d": {"electrons_per_atom": 9.3, "centre_eV": -4.02, "lower_mark_eV": -5.6, "upper_mark_eV": -2.0}, "Al 3p": {"electrons_per_atom": 2.3, "centre_eV": -4.01, "lower_mark_eV": -6.4, "upper_mark_eV": -1.0}}, "states_at_the_fermi_level_per_eV_per_atom": 0.15, "mean_states_per_eV_per_atom_in_ranges_from_the_fermi_level": {"−1.5 to 0 eV": 0.55, "−0.3 to 0 eV": 0.14, "0 to 0.3 eV": 0.19, "0 to 1.5 eV": 0.5}, "shares_at_the_fermi_level_percent": {"Al 3p": 30, "Rh 4d": 26, "Mn 3d": 15, "Pd 4d": 13, "the rest": 16}, "states_at_the_fermi_level_per_eV_per_atom_of_its_element": {"Mn 3d": 0.092, "Rh 4d": 0.16, "Pd 4d": 0.081, "Al 3p": 0.19}}, "structure": {"cell": {"a": 4.15, "c": 6.507}, "sites": [["Mn", "2a", 0, 0, 0], ["Rh", "2c", 0, 0.5, 0.25], ["Pd", "2d", 0, 0.5, 0.75], ["Al", "2b", 0, 0, 0.5]], "relaxed_in": "r²SCAN", "starting_structure": "a calculated one from the Alexandria database"}, "ground_state": {"method": "r²SCAN", "program": "our DFT code", "energy_above_hull_meV_per_atom": 65, "magnetic_order": "antiferromagnetic"}, "notes_on_the_results": {"notes": ["Within 1.5 eV of the Fermi level the density of states, per eV and atom and averaged over about 0.1 eV, is highest (1.46) at −1.30 eV. It stays above half of that from −1.48 to −1.07 eV. Within 1.5 eV of the Fermi level it is lowest (0.14) at −0.20 eV.", "The remaining notes are on the crystal's structure and ground state.", "The crystal's relaxation began in space group F-43m with 4 atoms in the primitive cell, and didn't keep that symmetry.", "Against the structure on which the magnetic orders were first compared, the lowest one's relaxation strains the crystal by up to 6.9%."]}, "run_times": {"this_property": ["Our DFT code, r²SCAN single point with density of states (8 atoms, 486 k-points, 2,560-point k-mesh for the density of states, spin-polarised): 28 s on 16 vCPUs (AMD EPYC)."]}}